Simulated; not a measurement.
{"formula": "CaZn2F6", "space_group": "P-31m", "property": "electric field gradients and quadrupole couplings", "method": {"name": "r²SCAN", "program": "dft", "known_error": "In our tests on 74 crystals, 83 quadrupole couplings of various elements lay typically 10% from the measured ones, and within 25% four times in five, though small ones can be far off."}, "notes": ["The gradients are for atoms at rest. Vzz is the tensor's principal value of largest size. A coupling is the size of eQVzz/h, for the isotope's tabulated quadrupole moment Q (Stone, IAEA, INDC(NDS)-0833, 2021).", "The remaining notes are on the crystal's structure and ground state.", "The gap of a halide in r²SCAN is typically 25 to 35% too narrow, by our tests."], "values": {"sites": {"Ca": {"Vzz_1e21_V_per_m2": -0.43, "asymmetry": 0.0, "isotope": "43Ca", "quadrupole_coupling_size_MHz": 0.426, "highest_NQR_line_MHz": 0.091}, "Zn": {"Vzz_1e21_V_per_m2": 1.09, "asymmetry": 0.0, "Vzz_axis": "along c", "isotope": "67Zn", "quadrupole_coupling_size_MHz": 3.2, "highest_NQR_line_MHz": 0.961}, "F": {"Vzz_1e21_V_per_m2": -6.1, "asymmetry": 0.1}}}, "structure": {"cell": {"a": 5.25, "c": 4.883}, "sites": [["Ca", "1a", 0, 0, 0], ["Zn", "2d", "1/3", "2/3", 0.5], ["F", "6k", 0.3516, 0, 0.2746]], "relaxed_in": "r²SCAN", "starting_structure": "a calculated one from the Alexandria database"}, "ground_state": {"method": "r²SCAN", "program": "dft", "energy_above_hull_meV_per_atom": 17, "magnetic_order": "none"}, "run_times": {"this_property": ["r²SCAN single point with electric field gradients (9 atoms, 392 k-points): 9 s on 4 vCPUs (AMD EPYC)."]}}